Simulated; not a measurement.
{"formula": "ScAsS3", "space_group": "Pnma", "property": "point defect", "of": {"defect": "interstitial H"}, "method": {"name": "r²SCAN+rVV10 supercell at one k-point, searched from several starting structures in PBEsol, corrected for its size, and set against HSE06's band edges", "program": "VASP 6.6.1, with our DFT code for the band edges and the permittivity, and pydefect 0.10.1 for the correction", "known_error": "Hydrogen's levels were 0.07 eV from measured ones on average in eight semiconductors; formation energies were 0.5 eV off for Schottky and Frenkel pairs, nearly all in halides, and a like calculation of neutral oxygen vacancies was 0.8 eV off."}, "notes": ["Charges from +1 to −1 were calculated, in a supercell of 60 atoms whose images lie 9.5 Å apart. There, at one mean-value k-point, away from Γ, VASP relaxed ten defect structures with PBEsol, and then, with r²SCAN+rVV10, the best at each charge that the defect held. A relaxation stops, often at its first step in the second functional, once it is predicted to gain under 4 meV more in the first or 8 meV in the second, and that gain is counted. One that runs out of steps may have up to 50 meV left. The size correction (after Kumagai and Oba) uses a static permittivity of 14 to 21 by axis.", "Only its likeliest places were calculated, so a lower one may have been missed. Only the nearest neighbours are listed, so longer bonds may be left out."], "caution": "The crystal's structure or ground state is in some doubt; see the notes after the results.", "structure": {"cell": {"a": 9.532, "b": 3.614, "c": 12.889}, "sites": [["Sc", "4c", 0.1503, 0.25, 0.0364], ["As", "4c", 0.0607, 0.25, 0.639], ["S", "4c", 0.1624, 0.25, 0.478], ["S", "4c", 0.304, 0.25, 0.2062], ["S", "4c", 0.4926, 0.25, 0.6183]], "relaxed_in": "r²SCAN+rVV10", "starting_structure": "a calculated one from the Alexandria database"}, "values": {"host_band_gap_eV": 1.59, "stable_charges": [1, -1], "transition_levels": [{"charges": "+1/-1", "above_valence_band_eV": 1.42, "below_conduction_band_eV": 0.17}], "formation_energy_with_fermi_level_at_valence_band_top_eV": {"+1": -0.26, "-1": 2.59}, "formation_energy_with_fermi_level_in_mid_gap_eV": 0.54, "growth_for_these_energies": {"favours_the_defect": "most", "chemical_potentials_from_elements_at_0_K_eV": {"H": -0.71}, "in_equilibrium_with": ["H₂ gas at 1000 K and 1 bar"]}}, "ground_state": {"method": "r²SCAN+rVV10", "program": "our DFT code", "energy_above_hull_meV_per_atom": 48, "magnetic_order": "none"}, "notes_on_the_results": {"notes": ["Aligned by the mean electrostatic potential, HSE06's valence-band top lies 0.30 eV below r²SCAN+rVV10's, and its conduction-band bottom 0.26 eV above r²SCAN+rVV10's, whose gap is 1.03 eV with the supercell's settings. Unless it is said below, a deep level stays put while those edges move, so its depth changes by that edge's shift.", "The level (+1/−1) takes more than one electron at once (negative U), and there the charge 0 lies 0.14 eV higher by a hydrogen-like estimate.", "At a charge of +1, it has 1 S at 1.38 Å, and one As atom has moved 0.9 Å away from it. At a charge of −1, it has 1 As at 1.53 Å.", "H₂ is taken as no richer than at 1000 K and 1 bar, and all else is at 0 K. Steam and hydrogen's other gaseous compounds are counted only as solids at 0 K, so in a crystal that hydrogen reduces easily the true formation energy is higher. With the Fermi level less than 0.26 eV above the valence-band top its energy is below zero, so it would form until it had pushed the Fermi level back.", "The remaining notes are on the crystal's structure and ground state.", "At its size, the gap in r²SCAN+rVV10 is typically 20 to 40% too narrow, by our tests, and can be under half the real one."]}, "run_times": {"this_property": ["Our DFT code, r²SCAN single point, 2 runs (20 atoms): 14 s (20 k-points) and 29 s (84 k-points) on 4 vCPUs (AMD EPYC).", "Our DFT code, r²SCAN single point with band energies (20 atoms, 20 k-points, bands at 66 k-points): 11 s on 16 vCPUs (AMD EPYC).", "Our DFT code, r²SCAN single point with band energies, 5 runs (20 atoms): from 13 s (20 k-points, bands at 5 k-points) to 19 s (20 k-points, bands at 14 k-points) on 4 vCPUs (AMD EPYC), summing to 83 s.", "Our DFT code, HSE06 single point with band energies (20 atoms, 48 k-points, bands at 2 k-points): 2.0 min on 32 vCPUs (AMD EPYC).", "Our DFT code, r²SCAN DFPT Γ-point phonons, permittivity and Born charges with their ground state (20 atoms, 60 k-points, further k-points of its own for the field's response): 2.6 min on 16 vCPUs (AMD EPYC).", "pydefect, finite-size charge corrections, 10 runs: 2 to 3 s each on 4 vCPUs, summing to 23 s.", "Its runs, timed or not, include those on the perfect crystal, and any on an element, but not those behind its hull of competing phases."]}}